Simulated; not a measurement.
{"formula": "SrZr4(AsO4)6", "space_group": "R-3", "property": "point defect", "of": {"defect": "interstitial H"}, "method": {"name": "r²SCAN supercell at one k-point, searched from several starting structures in PBEsol, corrected for its size, and set against HSE06's band edges", "program": "VASP 6.6.1, with our DFT code for the band edges and the permittivity, and pydefect 0.10.1 for the correction"}, "notes": ["Charges from +1 to −1 were calculated, in a supercell of 105 atoms whose images lie 9.6 Å apart. There, at one mean-value k-point, away from Γ, VASP relaxed eleven defect structures with PBEsol, and then, with r²SCAN, the best at each charge that the defect held. A relaxation stops, often at its first step in the second functional, once it is predicted to gain under 4 meV more in the first or 8 meV in the second, and that gain is counted. One that runs out of steps may have up to 50 meV left. The size correction (after Kumagai and Oba) uses a static permittivity of 9.4 to 12.5 by axis.", "Only its likeliest places were calculated, so a lower one may have been missed. Only the nearest neighbours are listed, so longer bonds may be left out.", "The remaining notes are on the crystal's structure and ground state.", "The gap in r²SCAN is typically 20 to 30% too narrow, by our tests."], "caution": "Some of these results are doubtful; see the notes after them.", "values": {"stable_charges": null, "transition_levels": null, "formation_energy_with_fermi_level_at_valence_band_top_eV": null, "formation_energy_with_fermi_level_in_mid_gap_eV": null}, "structure": {"cell": {"a": 8.992, "c": 24.056}, "sites": [["Sr", "3a", 0, 0, 0], ["Zr", "6c", 0, 0, 0.1469], ["Zr", "6c", 0, 0, 0.3561], ["As", "18f", 0.0073, 0.287, 0.7477], ["O", "18f", 0.0131, 0.1811, 0.0862], ["O", "18f", 0.0019, 0.8111, 0.192], ["O", "18f", 0.0727, 0.2191, 0.4016], ["O", "18f", 0.0805, 0.216, 0.696]], "relaxed_in": "r²SCAN", "starting_structure": "a calculated one from the Materials Project"}, "ground_state": {"method": "r²SCAN", "program": "our DFT code", "energy_above_hull_meV_per_atom": 0, "magnetic_order": "none"}, "notes_on_the_results": {"notes": ["The band edges are HSE06's, by our DFT code, 6.4 eV apart. Aligned by the mean electrostatic potential, HSE06's valence-band top lies 0.81 eV below r²SCAN's, and its conduction-band bottom 0.44 eV above r²SCAN's, whose gap is 5.15 eV with the supercell's settings. Unless it is said below, a deep level stays put while those edges move, so its depth changes by that edge's shift.", "The defect's levels aren't settled, since at a charge of 0 a run didn't finish or didn't settle.", "The study goes on without counting those runs of the defect, so none of the numbers below is settled. As the Fermi level rises through the gap, the defect's charge goes from +1 to −1. (+1/−1) lies 3.93 eV above the valence-band top and 2.47 eV below the conduction-band bottom. It takes more than one electron at once (negative U), and there the charge 0 lies 0.62 eV higher. A missing state could only deepen the donor and acceptor levels.", "At a charge of +1, it has 1 O at 1.01 Å. At a charge of −1, it has 1 O at 0.97 Å, and one O atom has moved 1.2 Å towards it.", "Formation energy, not settled: 0.60 eV with the Fermi level in mid-gap (−2.60 eV at the valence-band top and −1.14 eV at the conduction-band bottom), under the conditions of growth that favour the defect most, with a chemical potential, counted from the element at 0 K, of −0.75 eV for H, in equilibrium with solid As₂O₃ from the Materials Project, solid H₂O from the Materials Project, solid ZrO₂ from the Materials Project and solid SrHAsO₄·H₂O from the Materials Project. Steam and other gaseous compounds are counted only as solids at 0 K, so in a crystal that hydrogen reduces easily the true energy is higher. Where the energy is below zero, the defect would form until it had moved the Fermi level. From H₂ gas at 1000 K and 1 bar, whatever else that would form, H⁺ costs −2.64 eV with the Fermi level at the valence-band top.", "At a charge of 0 at least one starting structure didn't settle, or rearranged the whole cell, and is left out. In r²SCAN the lowest state at a charge of −1 came from the proton's own structure, and lies 0.77 eV below the best from the other starting structures. From +1 to that state the H stays bonded to O, and one As–O bond lengthens from 1.78 to 2.79 Å."], "on_the_method": {"known_error": "This sort of defect wasn't checked systematically, but donors' levels deeper than 0.1 eV were 0.4 eV from measured ones on average, and anion vacancies' 0.6 eV; formation energies were 0.5 eV off for Schottky and Frenkel pairs, nearly all in halides, and a like calculation of neutral oxygen vacancies was 0.8 eV off."}}, "run_times": {"this_property": ["Our DFT code, r²SCAN single point (35 atoms, 16 k-points): 10 s on 4 vCPUs (AMD EPYC).", "Our DFT code, HSE06 single point with band energies (35 atoms, 16 k-points, bands at 2 k-points): 2.6 min on 16 vCPUs (AMD EPYC).", "Our DFT code, r²SCAN single point with band energies (35 atoms, 50 k-points, bands at 4 k-points): 12 s on 16 vCPUs (AMD EPYC).", "Our DFT code, r²SCAN DFPT Γ-point phonons, permittivity and Born charges with their ground state (35 atoms, 16 k-points, further k-points of its own for the field's response): 83 s on 16 vCPUs (AMD EPYC).", "pydefect, finite-size charge corrections, 12 runs: 2 to 4 s each on 4 vCPUs (AMD EPYC), summing to 37 s.", "Its runs, timed or not, include those on the perfect crystal, and any on an element, but not those behind its hull of competing phases."]}}